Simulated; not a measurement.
{"formula": "C32H28Br2CuN4", "space_group": "P-1", "property": "band gap", "method": {"name": "HSE06, without phonons or spin–orbit coupling", "program": "dft", "known_error": "In our tests on 44 magnetic insulators of 3d metals, HSE06 missed the measured gap, mostly an edge of absorption, by 0.7 eV on average, and was usually too wide."}, "notes": ["The least direct gap is taken within one spin.", "Excitations within a partly filled d shell can absorb light far below this gap.", "Coordinates of k are in the reciprocal axes of the conventional cell.", "The remaining notes are on the crystal's structure and ground state.", "r²SCAN binds monovalent Cu in halides too weakly against divalent Cu and the metal, by 0.3 to 0.5 eV for each Cu atom in our tests against measurement. So it makes the real CuCl, CuBr and CuI unstable, and halides with less Cu too stable.", "r²SCAN+rVV10 can choose the wrong magnetic order, or give one to a crystal that really has none."], "caution": "The crystal's structure or ground state is in some doubt; see the notes after the results.", "values": {"band_gap_eV": 2.77, "gap_type": "between opposite spins", "valence_top_at": "zone-boundary point k = (0.5, 0, 0)", "conduction_bottom_at": "zone-boundary point k = (0.5, −0.5, 0.5)", "least_direct_gap_eV": 2.82, "least_direct_gap_at": "zone-boundary point k = (0.5, 0, 0)", "sizes_of_the_largest_moments_within_atomic_spheres_μB": {"Cu": 0.61}}, "structure": {"cell": {"a": 6.058, "b": 7.329, "c": 15.351, "alpha": 101.73, "beta": 96.97, "gamma": 94.05}, "sites": [["N", "2i", 0.1957, 0.1962, 0.0845], ["N", "2i", 0.4789, 0.4098, 0.1362], ["H", "2i", 0.0193, 0.9188, 0.5742], ["H", "2i", 0.1121, 0.6463, 0.2941], ["H", "2i", 0.1569, 0.3779, 0.527], ["H", "2i", 0.1874, 0.4914, 0.8142], ["H", "2i", 0.2027, 0.8366, 0.4484], ["H", "2i", 0.2495, 0.2268, 0.3451], ["H", "2i", 0.2412, 0.8745, 0.8894], ["H", "2i", 0.2501, 0.5731, 0.6799], ["H", "2i", 0.2676, 0.5003, 0.9293], ["H", "2i", 0.3569, 0.3217, 0.8467], ["H", "2i", 0.4001, 0.045, 0.6517], ["H", "2i", 0.4322, 0.2628, -0.0006], ["H", "2i", 0.4332, 0.1729, 0.4618], ["H", "2i", 0.5099, 0.0202, 0.8093], ["Cu", "1a", 0, 0, 0], ["C", "2i", 0.0231, 0.1867, 0.2225], ["C", "2i", 0.0692, 0.908, 0.6431], ["C", "2i", 0.0823, 0.1744, 0.312], ["C", "2i", 0.186, 0.2652, 0.1743], ["C", "2i", 0.1916, 0.8852, 0.8202], ["C", "2i", 0.2708, 0.6393, 0.3338], ["C", "2i", 0.2826, 0.9786, 0.6863], ["C", "2i", 0.3229, 0.7471, 0.4204], ["C", "2i", 0.3166, 0.371, 0.5662], ["C", "2i", 0.3217, 0.4675, 0.8633], ["C", "2i", 0.3438, 0.9658, 0.775], ["C", "2i", 0.3626, 0.4021, 0.2072], ["C", "2i", 0.3728, 0.2858, 0.0639], ["C", "2i", 0.3683, 0.4804, 0.6526], ["C", "2i", 0.4244, 0.5231, 0.2967], ["C", "2i", 0.4712, 0.2576, 0.5294], ["Br", "2i", 0.1557, 0.7624, 0.0759]], "relaxed_in": "r²SCAN+rVV10", "starting_structure": "a measured one from the Crystallography Open Database"}, "ground_state": {"method": "r²SCAN+rVV10", "program": "dft", "energy_above_hull_meV_per_atom": 183, "band_gap_eV": 1.32, "magnetic_order": "ferromagnetic", "kind_of_order_is_decided_in_this_method": false}, "notes_on_the_results": {"notes": ["The valence top is in the majority spin, and the conduction bottom in the other.", "The remaining notes are on the crystal's structure and ground state.", "The magnetic order is undecided, since the lowest states are too close to rank with confidence."]}, "run_times": {"this_property": ["HSE06 single point with band energies (67 atoms, 12 k-points, bands at 8 k-points, spin-polarised): 1.7 min on 32 vCPUs (Intel Xeon)."]}}